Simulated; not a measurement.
{"formula": "Ta2NiS5", "space_group": "Cmcm", "property": "orbital make-up of the electronic states", "method": {"name": "r²SCAN+rVV10, with Löwdin's projections of the states", "program": "our DFT code", "known_error": "In our tests on 61 crystals, our DFT code and VASP agreed within 0.05 eV on a centre and 1 point on a share nine times in ten, but another choice of orbitals often changes a share by 10 to 60% of itself, and typically moves a centre by 0.1 eV, or by 0.3 for an early metal's d and 0.7 for a metal's p."}, "notes": ["Our DFT code projects the states on free atoms' orbitals, made orthogonal by Löwdin's method, and our own script averages over energy, so counts and shares are approximate.", "A shell's centre is the mean energy of the middle 80% of its filled states, over all its element's atoms, and its marks are the means around their 10% and 90% points. Its count includes its share of the bonds, so a formally empty shell has one too.", "Energies are from the Fermi level, and states are counted down to −12 eV, or −17 for Ta 5d and S 3p. A shell may have gaps between its marks, so its centre is a mean and needn't be a level. Weight in a distant band can pull a mark far out, and the centre too.", "Densities of states are of both spins, and are converged to about 5%, except beside narrow peaks and in dips. Those at the Fermi level are averaged over about 0.1 eV, so beside a steep edge they take in its tail.", "The rest of the states lies in shells that aren't named, such as most elements' outer s, or in no orbital, as between the atoms. Most metals' empty p shells aren't projected on, so their neighbours' counts and shares take in part of that weight.", "These states are calculated without spin–orbit coupling, which would split Ta 5d."], "caution": "The crystal's structure or ground state is in some doubt; see the notes after the results.", "values": {"filled_shells": {"Ni 3d": {"electrons_per_atom": 8.7, "centre_eV": -2.38, "lower_mark_eV": -4.7, "upper_mark_eV": -0.9}, "Ta 5d": {"electrons_per_atom": 3.7, "centre_eV": null, "lower_mark_eV": null, "upper_mark_eV": -1.4}, "S 3p": {"electrons_per_atom": 4.5, "centre_eV": -3.88, "lower_mark_eV": -6.0, "upper_mark_eV": -1.5}}, "states_at_the_fermi_level_per_eV_per_atom": 0.1, "mean_states_per_eV_per_atom_in_ranges_from_the_fermi_level": {"−1.5 to 0 eV": 0.48, "−0.3 to 0 eV": 0.079, "0 to 0.3 eV": 0.15, "0 to 1.5 eV": 0.36}, "shares_at_the_fermi_level_percent": {"Ta 5d": 51, "S 3p": 26, "Ni 3d": 17, "the rest": 6}, "states_at_the_fermi_level_per_eV_per_atom_of_its_element": {"Ni 3d": 0.14, "Ta 5d": 0.21, "S 3p": 0.042}}, "structure": {"cell": {"a": 3.415, "b": 12.221, "c": 15.107}, "sites": [["Ni", "4c", 0, 0.2003, 0.25], ["Ta", "8f", 0, 0.2777, 0.6092], ["S", "4c", 0, 0.8196, 0.25], ["S", "8f", 0, 0.0862, 0.1368], ["S", "8f", 0, 0.3512, 0.0493]], "relaxed_in": "r²SCAN+rVV10", "starting_structure": "a calculated one from the Materials Project"}, "ground_state": {"method": "r²SCAN+rVV10", "program": "our DFT code", "energy_above_hull_meV_per_atom": 1, "magnetic_order": "none"}, "notes_on_the_results": {"notes": ["Part of Ta 5d lies far down, among the s bands, which pull its lower mark down to −10.7 eV, and can pull its centre too, which comes out at −4.36 eV, so neither is given as a value.", "Within 1.5 eV of the Fermi level the density of states, per eV and atom and averaged over about 0.1 eV, is highest (0.97) at the upper end of that range. Within 1.5 eV of the Fermi level it is lowest (0.076) at −0.10 eV.", "The remaining notes are on the crystal's structure and ground state.", "The ground state's bands, in r²SCAN+rVV10, touch or overlap only slightly, and that functional can close a real gap."]}, "run_times": {"this_property": ["Our DFT code, r²SCAN+rVV10 single point with density of states (16 atoms, 363 k-points, 2,000-point k-mesh for the density of states): 54 s on 16 vCPUs (AMD EPYC)."]}}